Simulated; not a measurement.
{"formula": "FeVO4", "space_group": "P-1", "property": "altermagnetism and spin splitting", "method": {"name": "r²SCAN+U (U = 2.5 eV on Fe and 1 eV on V)", "program": "dft", "known_error": "Its classing of a given order agreed with a second analysis for all 137 antiferromagnets in our tests, so it is as sure as the calculated order and structure."}, "notes": ["These values belong to the calculated collinear order, which may well not be the real one, and another order would have others.", "The remaining notes are on the crystal's structure and ground state.", "In our tests on oxides, the gap in r²SCAN with a U missed measured ones by 0.5 eV on average, and was about as often too wide as too narrow.", "r²SCAN+U can choose the wrong magnetic order, or give one to a crystal that really has none."], "structure": {"cell": {"a": 6.715, "b": 8.074, "c": 9.352, "alpha": 96.8, "beta": 106.44, "gamma": 101.6}, "sites": [["Fe", "2i", 0.0266, 0.1957, 0.4856], ["Fe", "2i", 0.2431, 0.8067, 0.088], ["Fe", "2i", 0.4673, 0.3899, 0.7113], ["V", "2i", 0.0059, 0.4972, 0.7576], ["V", "2i", 0.2004, 0.1014, 0.8419], ["V", "2i", 0.4772, 0.2004, 0.3718], ["O", "2i", 0.0499, 0.3546, 0.3468], ["O", "2i", 0.0557, 0.2006, 0.9269], ["O", "2i", 0.0551, 0.0294, 0.6472], ["O", "2i", 0.1503, 0.3732, 0.6765], ["O", "2i", 0.1602, 0.5958, 0.9296], ["O", "2i", 0.2365, 0.6325, 0.2352], ["O", "2i", 0.2541, 0.9373, 0.9242], ["O", "2i", 0.2669, 0.7976, 0.5393], ["O", "2i", 0.3519, 0.0149, 0.2482], ["O", "2i", 0.3565, 0.2317, 0.5177], ["O", "2i", 0.4516, 0.2378, 0.8587], ["O", "2i", 0.4734, 0.3717, 0.2805]], "relaxed_in": "r²SCAN+U (U = 2.5 eV on Fe and 1 eV on V)", "starting_structure": "a measured one from the Crystallography Open Database"}, "values": {"is_altermagnet": false, "largest_spin_moment_within_a_sphere_μB": 3.99}, "measured": ["Measured: ordered moment 4.51 μB (for Fe, the largest of three sites, along the ellipse's major axis, at 2 K, by neutron diffraction)."], "ground_state": {"method": "r²SCAN+U", "program": "dft", "energy_above_hull_meV_per_atom": 0, "magnetic_order": "antiferromagnetic"}, "notes_on_the_results": {"notes": ["In the calculated order, spins are opposed in all of the Fe1–Fe3 pairs at 3.08 Å and in all of the Fe2–Fe3 pairs at 3.12 Å. An element's sites are numbered as they come in the structure. The real crystal's pattern can be another.", "It isn't an altermagnet, since an inversion takes one spin's atoms to the other's, which makes the two spins' bands the same at every k-point. None of the orders that were searched is one."]}}